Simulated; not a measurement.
{"material": "amorphous SiO₂/largely crystalline HfO₂ with an oxide layer of 50% Mo and 50% Pr", "family": "dipole layers between amorphous silica and largely crystalline hafnia", "design": {"dopant": "Pr", "codopant": "Mo", "share": 50}, "added_cations_1e14_per_cm2": {"Mo": 3.63, "Pr": 3.63}, "method": "Learned potentials made this structure. NEP89 quenched the two films, and PET-MAD relaxed them, and then, with every mass set to 25 u, melted the middle of the stack at 5000 K, held it at 3200 K for 4.5 ps, cooled it to 1400 K in 9 ps and then to 100 K, and relaxed it. r²SCAN in our DFT code at 500 eV (PAW, Γ point, dipole correction) then relaxed it for up to 12 steps, towards 0.12 eV/Å. Atoms tagged 0 stayed where the potentials put them, and those tagged 2 moved as one body. The undoped stacks' and crystalline oxides' values were calculated beforehand in our DFT code, with the same PAW files. A threshold shift is the vacuum step of a blank, which is the same stack with a layer of HfO₂, less this stack's. The learned potential is poor for open 4f shells, so it melted La in place of Pr, and only the DFT relaxation tells the two apart. There Pr is trivalent, with its 4f electrons held in the core, so their levels are left out of the gap.", "check_against_measurements": "This method missed its check: for six elements, differences between mean shifts were 0.32 V off, where 0.25 was allowed and predicting no change gives 0.44. That supports a large change's direction, and not its size. The other quantities are unchecked. No measured shift was compared for Mo. No measured shift was compared for Pr.", "limits": "There is no silicon channel, gate metal or fixed charge, and the layer was put at the interface by hand. The potentials have no explicit long-range electrostatics. PET-MAD's energies favour large dipoles more than r²SCAN's do, so it probably exaggerates differences between layers. The slab's free faces can set its gap. The melt's height is fixed by an assumed volume for each oxide, which the added thickness mostly repeats.", "note": "This is one small glass. Its step scatters from glass to glass by 0.6 to 1.2 V, depending on the layer, so only the mean of many is a prediction. A state's shares are as our DFT code divides it among the atoms, and another division would give other shares.", "caution": "Some of these results are doubtful; see the notes after them.", "zero_of_the_shifts": "The blank only adds HfO₂ to HfO₂, which should shift nothing, yet its vacuum step lies 0.26 ± 0.05 V from that of the stack with no layer, for an unknown cause. So the zero of these shifts is unsure by about that much, and those from the blank were mostly more negative than the measured ones.", "threshold_shift_of_all_cells_V": {"mean": -0.447, "standard_error": 0.077, "cells": 127, "mean_from_the_stack_with_no_layer": -0.185}, "r2SCAN": {"vacuum_step_hafnia_less_silica_eV": -1.456, "slab_gap_eV": 2.356, "highest_filled_state_shares": {"O": 0.94, "Si": 0.05, "Hf": 0.0, "Pr": 0.01, "Mo": 0.0}, "lowest_empty_state_shares": {"O": 0.41, "Si": 0.01, "Hf": 0.0, "Pr": 0.01, "Mo": 0.56}, "threshold_shift_V": -0.162, "largest_force_left_eV_per_angstrom": 0.809, "dopants": {"Mo": {"effective_coordination_number": 3.82, "oxygen_bond_angstrom": 1.776, "share_of_its_oxygens_on_Si": 0.24, "share_of_its_oxygens_on_Hf": 0.35}, "Pr": {"effective_coordination_number": 5.15, "oxygen_bond_angstrom": 2.384, "share_of_its_oxygens_on_Si": 0.5, "share_of_its_oxygens_on_Hf": 0.31}}, "Si_O_Si_bridges": 41, "oxygens_on_one_Si": 14, "O_O_bonds": 0}, "structure_from_the_learned_potentials": {"cell_angstrom": [10.5, 10.5, 30.0], "elements": "O O O O Si O Si O O O O O Si O O Si Si Si O Si Si O O O Si O Si O O Si O O O Si O O O O O Si Si O O Si O O O O O Si Si O O O O O O Si Si O Si O O O Si Si O O Si O O Si O O Hf Hf O O O O O O O O O Hf Hf O Hf O Hf Hf Hf Hf O O Hf O Hf O O O O O O O O Hf Hf O Hf Hf Hf O O O Hf O O O O O O Hf O Hf O O O O O O Hf Hf O O O Hf O O O O Hf Hf Pr O O O O O O O Pr O O O O O O Pr O O Mo Mo O O Mo O Pr Mo", "tags": "10110000110111101011100100001110110111110001000101110100000011100101001011211212112221121211122221221211121222221122222121121111121221211112221211111111111111111111111111", "positions_angstrom": [[4.485, 6.86, 19.39], [8.443, 6.073, 7.761], [6.495, 4.972, 12.255], [5.468, 9.987, 11.977], [9.724, 2.888, 8.242], [2.887, 0.908, 7.947], [4.263, 3.494, 6.914], [10.034, 6.24, 5.751], [0.729, 9.029, 10.152], [2.076, 0.786, 12.704], [4.219, 4.968, 6.248], [2.353, 6.958, 10.374], [3.496, 1.771, 9.192], [4.832, 6.134, 10.478], [4.296, 8.652, 9.814], [7.697, 0.242, 5.772], [1.645, 2.049, 11.776], [8.454, 5.959, 6.128], [8.619, 0.223, 11.622], [3.562, 3.5, 13.445], [5.117, 5.739, 12.025], [3.634, 6.554, 8.109], [2.22, 6.694, 5.945], [0.056, 2.075, 11.628], [1.938, 1.7, 6.86], [7.77, 4.581, 5.537], [6.352, 8.117, 6.032], [4.83, 7.526, 5.887], [9.415, 6.761, 10.15], [5.199, 9.907, 10.399], [7.836, 4.746, 10.118], [3.028, 2.708, 6.158], [8.921, 8.949, 8.993], [8.96, 5.557, 9.233], [8.655, 2.882, 7.055], [9.173, 1.91, 9.459], [4.393, 4.967, 17.062], [2.605, 6.89, 14.49], [2.385, 2.007, 10.34], [9.078, 1.665, 11.083], [7.491, 9.409, 8.415], [9.236, 10.458, 5.328], [0.541, 7.594, 7.846], [2.164, 9.875, 13.392], [6.641, 9.567, 5.299], [3.904, 3.24, 8.507], [10.012, 4.357, 8.877], [6.692, 9.68, 9.775], [6.643, 8.289, 7.614], [3.806, 7.099, 9.644], [7.916, 4.374, 11.705], [6.843, 5.205, 15.791], [7.672, 0.173, 7.406], [0.331, 7.443, 12.27], [0.144, 10.117, 7.613], [0.609, 8.67, 5.444], [5.844, 3.1, 6.744], [0.024, 8.908, 8.694], [0.727, 7.261, 6.245], [7.322, 1.73, 5.22], [1.426, 7.961, 11.229], [2.147, 3.297, 12.633], [3.978, 4.934, 12.777], [1.306, 0.767, 5.688], [0.179, 10.134, 5.983], [3.949, 5.48, 20.12], [0.671, 2.4, 7.661], [9.066, 4.968, 12.636], [3.73, 6.478, 6.512], [7.495, 7.1, 5.486], [8.555, 7.707, 14.0], [7.357, 3.101, 6.126], [2.65, 8.13, 17.837], [2.509, 5.568, 20.819], [7.51, 7.192, 24.352], [0.897, 3.747, 20.545], [1.616, 4.673, 18.683], [8.658, 1.943, 24.78], [5.546, 1.101, 18.824], [8.984, 3.694, 22.967], [7.609, 2.121, 20.496], [5.164, 9.056, 20.882], [3.408, 5.439, 24.778], [1.01, 3.69, 22.774], [0.971, 8.942, 24.733], [1.34, 0.104, 20.636], [6.775, 0.765, 17.228], [8.659, 8.941, 24.78], [6.48, 3.83, 20.623], [6.259, 3.695, 22.767], [2.546, 4.057, 16.821], [3.805, 1.972, 19.356], [1.053, 7.11, 20.709], [7.51, 3.693, 24.354], [3.414, 8.946, 24.776], [6.218, 8.944, 24.721], [4.85, 8.945, 23.247], [5.006, 7.541, 15.632], [10.102, 8.943, 23.258], [3.413, 1.943, 24.776], [3.527, 9.605, 14.31], [3.729, 3.693, 22.959], [10.421, 0.108, 19.214], [7.787, 10.467, 18.976], [2.99, 2.367, 17.625], [3.734, 7.193, 22.967], [3.028, 0.034, 19.318], [4.849, 1.945, 23.247], [7.513, 0.191, 24.353], [0.969, 1.944, 24.735], [10.101, 1.944, 23.259], [2.263, 3.691, 24.357], [6.408, 0.212, 20.608], [6.794, 4.133, 18.45], [8.982, 7.196, 22.962], [6.213, 5.444, 24.724], [2.263, 7.193, 24.358], [6.26, 7.191, 22.765], [1.012, 7.196, 22.773], [5.136, 5.512, 21.239], [3.733, 0.195, 22.96], [0.76, 4.794, 16.249], [4.389, 3.998, 19.576], [2.268, 0.192, 24.358], [10.312, 1.979, 21.067], [6.565, 7.259, 20.534], [9.844, 3.675, 19.054], [2.21, 2.08, 20.58], [5.093, 1.865, 21.143], [0.965, 5.447, 24.725], [10.43, 5.421, 21.165], [8.656, 5.445, 24.777], [4.847, 5.442, 23.249], [10.261, 5.373, 17.897], [6.217, 1.946, 24.72], [2.385, 8.635, 20.591], [7.519, 5.476, 20.684], [9.135, 1.755, 19.219], [7.573, 7.602, 18.763], [8.986, 0.193, 22.967], [1.012, 0.192, 22.778], [6.261, 0.192, 22.767], [9.067, 8.85, 19.376], [10.097, 5.446, 23.253], [8.687, 8.315, 11.713], [6.62, 10.211, 15.586], [3.147, 3.732, 14.976], [9.216, 6.298, 16.488], [7.953, 2.705, 11.78], [8.979, 0.726, 14.524], [5.917, 2.48, 16.266], [4.669, 0.845, 9.815], [7.517, 7.79, 16.069], [0.551, 1.185, 16.31], [9.347, 9.401, 16.769], [0.882, 9.58, 14.358], [2.452, 8.789, 12.215], [10.391, 8.869, 21.087], [5.097, 7.194, 12.868], [6.451, 0.957, 13.432], [8.384, 1.863, 17.37], [7.744, 8.908, 20.946], [3.726, 8.747, 18.989], [10.16, 10.475, 15.535], [4.717, 2.394, 13.267], [5.148, 9.196, 18.096], [4.026, 7.797, 14.258], [10.42, 7.17, 18.998], [10.228, 6.054, 14.226], [5.989, 4.176, 16.872]]}, "structure_after_r2SCAN": {"cell_angstrom": [10.5, 10.5, 30.0], "elements": "O O O O Si O Si O O O O O Si O O Si Si Si O Si Si O O O Si O Si O O Si O O O Si O O O O O Si Si O O Si O O O O O Si Si O O O O O O Si Si O Si O O O Si Si O O Si O O Si O O Hf Hf O O O O O O O O O Hf Hf O Hf O Hf Hf Hf Hf O O Hf O Hf O O O O O O O O Hf Hf O Hf Hf Hf O O O Hf O O O O O O Hf O Hf O O O O O O Hf Hf O O O Hf O O O O Hf Hf Pr O O O O O O O Pr O O O O O O Pr O O Mo Mo O O Mo O Pr Mo", "tags": "10110000110111101011100100001110110111110001000101110100000011100101001011211212112221121211122221221211121222221122222121121111121221211112221211111111111111111111111111", "positions_angstrom": [[4.947, 7.812, 18.803], [8.443, 6.073, 7.761], [6.396, 4.92, 12.179], [5.42, 9.989, 11.96], [9.724, 2.888, 8.242], [2.887, 0.908, 7.947], [4.263, 3.494, 6.914], [10.034, 6.24, 5.751], [0.739, 9.042, 10.151], [2.076, 0.84, 12.49], [4.219, 4.968, 6.248], [2.409, 6.99, 10.373], [3.486, 1.793, 9.177], [5.004, 6.342, 10.333], [4.224, 8.768, 9.726], [7.697, 0.242, 5.772], [1.588, 2.14, 11.667], [8.454, 5.959, 6.128], [8.522, 0.322, 11.592], [3.513, 3.692, 13.145], [5.126, 5.836, 11.862], [3.634, 6.554, 8.109], [2.22, 6.694, 5.945], [0.001, 2.139, 11.542], [1.938, 1.7, 6.86], [7.77, 4.581, 5.537], [6.352, 8.117, 6.032], [4.83, 7.526, 5.887], [9.458, 6.781, 10.102], [5.171, 9.943, 10.377], [7.777, 4.808, 10.03], [3.028, 2.708, 6.158], [8.922, 8.971, 8.989], [8.977, 5.575, 9.215], [8.655, 2.882, 7.055], [9.125, 1.897, 9.405], [5.034, 5.578, 16.322], [3.154, 7.021, 14.773], [2.326, 2.104, 10.241], [9.036, 1.724, 11.02], [7.491, 9.409, 8.415], [9.236, 10.458, 5.328], [0.541, 7.594, 7.846], [2.242, 9.995, 13.286], [6.641, 9.567, 5.299], [3.904, 3.24, 8.507], [10.012, 4.357, 8.877], [6.676, 9.681, 9.771], [6.643, 8.289, 7.614], [3.826, 7.186, 9.59], [7.844, 4.433, 11.607], [7.547, 5.728, 15.127], [7.672, 0.173, 7.406], [0.352, 7.487, 12.255], [0.144, 10.117, 7.613], [0.609, 8.67, 5.444], [5.844, 3.1, 6.744], [0.024, 8.908, 8.694], [0.727, 7.261, 6.245], [7.322, 1.73, 5.22], [1.464, 7.973, 11.228], [2.02, 3.395, 12.547], [3.817, 5.087, 12.335], [1.306, 0.767, 5.688], [0.179, 10.134, 5.983], [4.512, 6.444, 19.606], [0.671, 2.4, 7.661], [8.993, 5.023, 12.502], [3.73, 6.478, 6.512], [7.495, 7.1, 5.486], [8.553, 8.082, 13.773], [7.357, 3.101, 6.126], [3.272, 9.249, 17.175], [3.127, 6.477, 20.42], [8.143, 8.156, 23.822], [1.566, 4.693, 20.051], [2.197, 5.876, 18.234], [9.291, 2.907, 24.25], [6.137, 2.1, 18.262], [9.617, 4.658, 22.437], [8.212, 3.106, 20.01], [5.768, 10.001, 20.405], [4.041, 6.403, 24.247], [1.643, 4.654, 22.244], [1.604, 9.906, 24.202], [1.906, 1.104, 20.113], [7.384, 1.494, 16.771], [9.292, 9.905, 24.25], [7.067, 4.788, 20.05], [6.892, 4.659, 22.237], [2.959, 5.053, 16.31], [4.381, 2.942, 18.84], [1.661, 8.047, 20.173], [8.143, 4.657, 23.823], [4.047, 9.91, 24.246], [6.85, 9.908, 24.191], [5.483, 9.909, 22.717], [5.514, 8.179, 15.351], [10.734, 9.907, 22.728], [4.046, 2.907, 24.246], [3.614, 9.843, 14.179], [4.362, 4.657, 22.429], [11.01, 1.05, 18.682], [8.358, 11.444, 18.606], [3.275, 3.458, 17.344], [4.367, 8.157, 22.437], [3.628, 1.0, 18.82], [5.482, 2.909, 22.716], [8.146, 1.155, 23.823], [1.602, 2.908, 24.205], [10.734, 2.908, 22.729], [2.896, 4.655, 23.827], [6.964, 1.188, 20.116], [7.348, 4.893, 17.861], [9.615, 8.16, 22.432], [6.846, 6.408, 24.194], [2.896, 8.157, 23.828], [6.893, 8.155, 22.235], [1.645, 8.159, 22.243], [5.738, 6.523, 20.689], [4.366, 1.159, 22.43], [1.046, 5.553, 15.896], [4.975, 4.974, 19.055], [2.901, 1.156, 23.828], [10.97, 2.859, 20.548], [7.148, 8.233, 20.064], [10.501, 4.551, 18.609], [2.868, 3.044, 20.155], [5.692, 2.828, 20.614], [1.598, 6.411, 24.195], [11.036, 6.364, 20.621], [9.288, 6.409, 24.246], [5.48, 6.406, 22.719], [10.738, 6.306, 17.575], [6.85, 2.91, 24.19], [3.014, 9.52, 19.975], [8.111, 6.413, 20.075], [9.714, 2.682, 18.717], [8.078, 8.576, 18.313], [9.619, 1.157, 22.437], [1.645, 1.156, 22.248], [6.894, 1.156, 22.237], [9.642, 9.802, 18.888], [10.73, 6.41, 22.722], [8.715, 8.441, 11.581], [7.04, 10.849, 15.196], [3.29, 4.097, 14.668], [9.49, 7.06, 16.304], [7.883, 2.762, 11.665], [9.468, 1.446, 14.216], [6.501, 3.088, 15.663], [4.671, 0.905, 9.832], [7.799, 8.562, 15.873], [1.172, 1.722, 15.848], [9.542, 10.253, 16.584], [0.961, 9.798, 14.276], [2.506, 8.79, 12.222], [11.042, 9.843, 20.578], [5.218, 7.233, 12.763], [6.462, 1.244, 13.11], [8.98, 2.68, 16.86], [8.367, 9.816, 20.497], [4.293, 9.714, 18.43], [10.53, 11.133, 15.277], [4.628, 2.572, 12.921], [5.808, 10.178, 17.659], [4.324, 8.109, 14.122], [10.964, 8.184, 18.518], [10.003, 6.234, 14.121], [6.619, 4.789, 16.242]]}, "notes_on_the_results": {"known_limit": "Where our DFT code holds a lanthanide's 4f shell in the core, it uses pslibrary's PAW files with an added f projector. That projector was set by agreement with VASP, so a repeat in VASP isn't wholly independent. "}, "run_times": ["melt and quench of 2 cells with the learned potential PET-MAD, 64 runs (170 atoms): 4,188 to 8,327 s each on 4 vCPUs (AMD EPYC).", "r²SCAN relaxation in our DFT code, 128 runs (170 atoms): 178 to 1,289 s each on 16 vCPUs (AMD EPYC, Intel Xeon).", "HSE06 single point in our DFT code, 4 runs (170 atoms): 519 to 1,327 s each on 16 vCPUs (AMD EPYC, Intel Xeon)."]}